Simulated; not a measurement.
{"material": "amorphous Sc₀.₇Al₀.₃O₁.₅ on SiGe₃", "family": "amorphous insulators on silicon, germanium and other cubic channels", "design": {"channel": "SiGe3", "host": "Sc", "guest": "Al", "share": 0.3, "nitrogen": 0}, "what": "one cell of amorphous Sc₀.₇Al₀.₃O₁.₅", "formula": "Al13Sc31O66", "method": "Quenched from the melt with the learned potential PET-MAD, which also gave the vibrations, and relaxed with its cell in r²SCAN (our DFT code). The gap with vibrations is from one snapshot, so its difference from the gap at rest is noisy. A gap is at Γ. It passes over one filled level for every 20 anions, and up to as many empty ones that are spread over fewer than ten atoms. Our DFT code is version 0.2.0, and VASP is version 6.6.1, in our patched build r10. PET-MAD gives forces in two ways, as the gradient of its energy and by a quicker direct prediction, which needn't agree with it. This cell was quenched with the gradient, and the glasses in the method's own check against measurements with the direct forces. The optical permittivity is from r²SCAN in VASP.", "check_against_measurements": {"summary": "This method failed its check, against internal photoemission from one group on 12 channels and photoemission from seven groups on silicon. Between channels, a change in the insulator's conduction edge over the channel's valence edge was 0.68 eV off (root mean square), where 0.5 was allowed and predicting no change gives 0.70. A change of insulator was 0.69 eV off for electrons, against 0.64, and 0.87 for holes, against 0.92. Without silica, both were about twice as far off as predicting no change. Against internal photoemission, the conduction edges of insulators other than silica lay 0.5 eV too low on silicon, on average, and 0.5 eV too high on germanium. Barriers for holes were 0.7 eV too high on average, and Al₂O₃'s and HfO₂'s on silicon 0.9 to 2.3 eV too high. Nine of the alloy channels weren't compared, SiGe among them. The channel's gap, which the barrier for electrons subtracts, is unchecked, as are the density, the permittivity and the bonds.", "properties": {}}, "caveats": ["By our own rule, a cell is partly crystallised if its cations' strongest Bragg peak is over half a perfect crystal's. Glassy ones have 0.15 to 0.4 of it, and some lie between.", "The hybrid's gaps of these glasses can miss those of real films by about 2 eV either way. Silica's is 9.9 eV against a measured 8.9 (Afanas'ev and Stesmans, 2000)."], "quench_ps": 13.8, "partly_crystallised": false, "density_g_cm3": 3.541, "optical_permittivity_zz": 3.822, "gap_ev": {"r2scan": 4.224, "hse06": 5.457, "dielectric_dependent_pbe0": 6.344, "dielectric_dependent_pbe0_with_vibrations": 6.234}, "cations": {"Al": {"anions_around": 4.538, "median_bond_angstrom": 1.799}, "Sc": {"anions_around": 6.032, "median_bond_angstrom": 2.124}}, "largest_force_left_ev_angstrom": 0.046, "structure_from_learned_potential": {"lattice_angstrom": [[10.98, 0.0, 0.0], [0.0, 10.98, 0.0], [0.0, 0.0, 10.98]], "sites_fractional": [["Al", 0.6777, 0.9912, 0.4898], ["O", 0.8211, 0.8339, 0.9831], ["O", 0.6872, 0.1364, 0.406], ["Al", 0.2683, 0.1473, 0.9121], ["O", 0.4844, 0.9057, 0.1202], ["O", 0.7118, 0.3621, 0.4425], ["O", 0.8549, 0.6966, 0.777], ["Sc", 0.501, 0.2915, 0.0842], ["O", 0.3537, 0.3527, 0.214], ["O", 0.1966, 0.3034, 0.449], ["O", 0.8777, 0.7374, 0.3431], ["O", 0.7965, 0.6016, 0.5444], ["O", 0.1042, 0.6548, 0.3856], ["O", 0.5617, 0.3506, 0.9116], ["Sc", 0.0174, 0.023, 0.5317], ["Al", 0.6101, 0.9358, 0.7206], ["Sc", 0.2371, 0.7515, 0.3109], ["O", 0.743, 0.4995, 0.769], ["Al", 0.7278, 0.5229, 0.4211], ["Sc", 0.9096, 0.8647, 0.8091], ["O", 0.725, 0.2603, 0.6642], ["Al", 0.4171, 0.4758, 0.5619], ["Sc", 0.4237, 0.7315, 0.7775], ["O", 0.8206, 0.5198, 0.2911], ["Sc", 0.7173, 0.9966, 0.997], ["O", 0.8579, 0.1072, 0.0183], ["O", 0.2758, 0.4347, 0.644], ["O", 0.6103, 0.0608, 0.6183], ["O", 0.1098, 0.9084, 0.4084], ["Sc", 0.151, 0.7792, 0.5714], ["Sc", 0.5052, 0.7242, 0.1115], ["O", 0.3195, 0.9993, 0.9356], ["O", 0.778, 0.0025, 0.7978], ["O", 0.3119, 0.8103, 0.4726], ["Sc", 0.4802, 0.73, 0.4529], ["Al", 0.4687, 0.9889, 0.9848], ["O", 0.5266, 0.1999, 0.2577], ["Sc", 0.3751, 0.9824, 0.5274], ["O", 0.3299, 0.5566, 0.4388], ["O", 0.301, 0.2135, 0.7744], ["O", 0.9782, 0.9751, 0.1981], ["Sc", 0.1827, 0.5751, 0.7702], ["Al", 0.8142, 0.1543, 0.7564], ["O", 0.4425, 0.5531, 0.0972], ["O", 0.1592, 0.1938, 0.2433], ["Al", 0.6653, 0.2797, 0.3028], ["Sc", 0.3562, 0.2322, 0.3495], ["Sc", 0.1957, 0.315, 0.1022], ["Sc", 0.8529, 0.2979, 0.0426], ["O", 0.969, 0.1756, 0.4032], ["Sc", 0.0154, 0.0359, 0.0281], ["O", 0.5581, 0.1135, 0.038], ["O", 0.6974, 0.8315, 0.6142], ["Sc", 0.6681, 0.6459, 0.6788], ["Sc", 0.2132, 0.8347, 0.974], ["Al", 0.9703, 0.5964, 0.2984], ["O", 0.4139, 0.7076, 0.2733], ["Sc", 0.15, 0.4928, 0.4842], ["O", 0.1627, 0.6634, 0.9442], ["O", 0.2054, 0.4942, 0.0795], ["O", 0.4619, 0.877, 0.6678], ["O", 0.344, 0.2706, 0.9891], ["O", 0.7927, 0.2403, 0.212], ["O", 0.4672, 0.3699, 0.4396], ["O", 0.6881, 0.6761, 0.1192], ["O", 0.0581, 0.9125, 0.9035], ["O", 0.6013, 0.6893, 0.8425], ["O", 0.9335, 0.1413, 0.6501], ["O", 0.1333, 0.1622, 0.9898], ["O", 0.8034, 0.4865, 0.0264], ["O", 0.5526, 0.9131, 0.4158], ["O", 0.5904, 0.5948, 0.387], ["Sc", 0.9209, 0.5263, 0.6943], ["O", 0.4005, 0.1678, 0.5341], ["Sc", 0.8547, 0.8056, 0.1742], ["Sc", 0.2419, 0.2222, 0.6085], ["Sc", 0.7534, 0.6472, 0.9296], ["O", 0.7245, 0.959, 0.1934], ["O", 0.6144, 0.4111, 0.2039], ["Sc", 0.8555, 0.7862, 0.5132], ["Sc", 0.5729, 0.2467, 0.5525], ["O", 0.379, 0.7447, 0.9679], ["O", 0.3491, 0.536, 0.8519], ["O", 0.5194, 0.3793, 0.6745], ["O", 0.5724, 0.936, 0.878], ["O", 0.9883, 0.8617, 0.6265], ["O", 0.0144, 0.3572, 0.0767], ["O", 0.8343, 0.9629, 0.4526], ["Al", 0.6756, 0.3578, 0.7961], ["Sc", 0.4432, 0.5032, 0.2858], ["O", 0.0787, 0.6133, 0.6177], ["O", 0.2472, 0.7466, 0.7247], ["Sc", 0.8631, 0.2723, 0.53], ["O", 0.0454, 0.4419, 0.3284], ["Sc", 0.4024, 0.3658, 0.8189], ["O", 0.9729, 0.6561, 0.145], ["Sc", 0.0354, 0.5335, 0.019], ["Al", 0.726, 0.5236, 0.1621], ["Sc", 0.166, 0.0046, 0.2704], ["Al", 0.313, 0.587, 0.0018], ["O", 0.4893, 0.6222, 0.6179], ["O", 0.2047, 0.8616, 0.1591], ["O", 0.3472, 0.0393, 0.33], ["O", 0.9742, 0.3987, 0.5713], ["Al", 0.0737, 0.2855, 0.345], ["O", 0.7962, 0.2684, 0.8686], ["O", 0.1962, 0.0465, 0.586], ["Sc", 0.8416, 0.0749, 0.282], ["Sc", 0.5362, 0.0138, 0.2535], ["O", 0.0296, 0.4946, 0.8346]]}, "structure_after_r2scan": {"lattice_angstrom": [[10.903, -0.049, 0.084], [-0.049, 10.917, -0.025], [0.084, -0.025, 11.033]], "sites_fractional": [["Al", 0.6746, 0.9811, 0.4908], ["O", 0.8304, 0.8421, 0.9786], ["O", 0.6742, 0.127, 0.3999], ["Al", 0.2624, 0.1397, 0.9259], ["O", 0.4826, 0.912, 0.1211], ["O", 0.7142, 0.3584, 0.4377], ["O", 0.8549, 0.6991, 0.7722], ["Sc", 0.5014, 0.2942, 0.0812], ["O", 0.3536, 0.3552, 0.2199], ["O", 0.1912, 0.307, 0.467], ["O", 0.8811, 0.7399, 0.3362], ["O", 0.7994, 0.6045, 0.5365], ["O", 0.1061, 0.6557, 0.3712], ["O", 0.5565, 0.3533, 0.9091], ["Sc", 0.0175, 0.0248, 0.5181], ["Al", 0.6134, 0.9359, 0.7216], ["Sc", 0.2238, 0.78, 0.3174], ["O", 0.7464, 0.4943, 0.7523], ["Al", 0.7277, 0.5219, 0.4168], ["Sc", 0.9052, 0.8706, 0.796], ["O", 0.7229, 0.2487, 0.6599], ["Al", 0.4199, 0.4683, 0.5697], ["Sc", 0.4371, 0.726, 0.7927], ["O", 0.8216, 0.5199, 0.2865], ["Sc", 0.716, 0.0001, 0.9955], ["O", 0.8646, 0.1071, 0.9894], ["O", 0.2823, 0.4328, 0.659], ["O", 0.5899, 0.0536, 0.611], ["O", 0.1124, 0.9315, 0.384], ["Sc", 0.1685, 0.8138, 0.615], ["Sc", 0.5017, 0.7288, 0.1246], ["O", 0.328, 0.9961, 0.9209], ["O", 0.7687, 0.0057, 0.7844], ["O", 0.3045, 0.8144, 0.4884], ["Sc", 0.4669, 0.7195, 0.4606], ["Al", 0.4712, 0.9874, 0.9825], ["O", 0.5234, 0.2005, 0.2511], ["Sc", 0.3933, 0.9802, 0.5341], ["O", 0.3369, 0.5552, 0.4523], ["O", 0.2627, 0.2174, 0.7901], ["O", 0.9672, 0.9743, 0.1911], ["Sc", 0.1894, 0.5745, 0.7738], ["Al", 0.8205, 0.1579, 0.7576], ["O", 0.443, 0.5552, 0.1057], ["O", 0.1663, 0.206, 0.2616], ["Al", 0.6631, 0.2779, 0.2979], ["Sc", 0.3511, 0.2325, 0.3548], ["Sc", 0.1962, 0.3155, 0.1135], ["Sc", 0.8511, 0.2954, 0.0339], ["O", 0.9608, 0.1817, 0.4038], ["Sc", 0.0068, 0.0126, 0.0201], ["O", 0.5618, 0.1171, 0.0239], ["O", 0.7026, 0.8365, 0.6093], ["Sc", 0.674, 0.6451, 0.6759], ["Sc", 0.2164, 0.8311, 0.957], ["Al", 0.9732, 0.5964, 0.2895], ["O", 0.4012, 0.7123, 0.2825], ["Sc", 0.1518, 0.5074, 0.483], ["O", 0.1644, 0.6572, 0.9496], ["O", 0.2047, 0.4919, 0.0846], ["O", 0.4679, 0.8645, 0.6713], ["O", 0.3397, 0.2676, 0.9939], ["O", 0.7879, 0.2322, 0.2026], ["O", 0.4683, 0.3651, 0.4433], ["O", 0.6895, 0.679, 0.1186], ["O", 0.0621, 0.9097, 0.8797], ["O", 0.6106, 0.6825, 0.8439], ["O", 0.944, 0.1483, 0.6509], ["O", 0.1504, 0.1217, 0.0396], ["O", 0.806, 0.4867, 0.0228], ["O", 0.5468, 0.9055, 0.4177], ["O", 0.5898, 0.595, 0.385], ["Sc", 0.9274, 0.534, 0.6916], ["O", 0.3903, 0.1666, 0.5411], ["Sc", 0.8504, 0.8058, 0.1718], ["Sc", 0.2287, 0.2093, 0.6187], ["Sc", 0.7605, 0.6518, 0.9315], ["O", 0.721, 0.9588, 0.1881], ["O", 0.6162, 0.411, 0.2022], ["Sc", 0.8614, 0.7849, 0.5052], ["Sc", 0.5702, 0.2397, 0.5503], ["O", 0.3841, 0.743, 0.9775], ["O", 0.3543, 0.536, 0.8608], ["O", 0.5207, 0.3695, 0.6784], ["O", 0.5754, 0.9234, 0.8797], ["O", 0.9862, 0.8682, 0.6184], ["O", 0.0189, 0.3447, 0.0589], ["O", 0.8337, 0.9648, 0.4487], ["Al", 0.6678, 0.3573, 0.7876], ["Sc", 0.4412, 0.5042, 0.2896], ["O", 0.0946, 0.6297, 0.6215], ["O", 0.2548, 0.7576, 0.7583], ["Sc", 0.8637, 0.2787, 0.5339], ["O", 0.0483, 0.4433, 0.3239], ["Sc", 0.392, 0.3625, 0.8203], ["O", 0.9672, 0.654, 0.1362], ["Sc", 0.0367, 0.5286, 0.0164], ["Al", 0.7277, 0.5248, 0.1591], ["Sc", 0.1712, 0.0205, 0.2388], ["Al", 0.314, 0.5871, 0.0104], ["O", 0.4943, 0.614, 0.6245], ["O", 0.1999, 0.8645, 0.1437], ["O", 0.3485, 0.0404, 0.3264], ["O", 0.9762, 0.4102, 0.5651], ["Al", 0.0734, 0.2915, 0.3593], ["O", 0.7919, 0.2767, 0.8619], ["O", 0.1951, 0.0238, 0.597], ["Sc", 0.8371, 0.0734, 0.2833], ["Sc", 0.5321, 0.0152, 0.2603], ["O", 0.0311, 0.4972, 0.8308]]}, "run_times": ["r²SCAN and HSE06 on the channel's crystal in our DFT code (8 atoms): 227 s on 16 vCPUs (AMD EPYC).", "melt and quench of the insulator on the channel with PET-MAD, 10 runs (239 atoms): 476 to 1,317 s each on 16 vCPUs (AMD EPYC, Intel Xeon).", "r²SCAN relaxation of the stack in our DFT code, 10 runs (239 atoms): 188 to 323 s each on 16 vCPUs (AMD EPYC, Intel Xeon).", "melt, quench and vibrations of the glass with PET-MAD, on its energy's gradient, 6 runs (110 atoms): 1,768 to 1,846 s each on 4 vCPUs (Intel Xeon).", "r²SCAN relaxation of the glass in our DFT code, 6 runs (110 atoms): 106 to 324 s each on 16 vCPUs (AMD EPYC, Intel Xeon).", "levels of the glass in our DFT code, once with HSE06 and twice with dielectric-dependent PBE0, 6 runs (110 atoms): 231 to 377 s each on 16 vCPUs (AMD EPYC, Intel Xeon)."]}